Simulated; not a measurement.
{"formula": "AgInF5", "space_group": "Immm", "property": "Bader charges", "method": {"name": "r²SCAN, with Bader's analysis of the density", "program": "our DFT code", "known_error": "In our tests on over 100 crystals, our DFT code's and VASP's mean charges of an element differed by 0.01 e in the median, and by about 0.3 e at most, in perchlorates, where our DFT code's match a calculation with all the electrons."}, "notes": ["Sites are numbered by element in the order of the structure's list, and are given only where an element's atoms differ by 0.05 e or more.", "A Bader charge is not an oxidation state: in a salt it's usually smaller, and in an alloy it also counts how the atoms share the space.", "Our own script averages the atoms' charges, and gives any maximum of the density on a bond between two like atoms of a non-metal or metalloid to those atoms.", "The remaining notes are on the crystal's structure and ground state.", "r²SCAN can choose the wrong magnetic order, or give one to a crystal that really has none."], "caution": "The crystal's structure or ground state is in some doubt; see the notes after the results.", "values": {"mean_charges_e": {"Ag": 1.34, "In": 2.24, "F": -0.72}, "charges_of_unlike_sites_e": {"F1": -0.76, "F2": -0.72, "F3": -0.69}, "mean_basin_volumes_Å3": {"Ag": 16.5, "In": 10.9, "F": 16.3}}, "structure": {"cell": {"a": 4.082, "b": 6.689, "c": 8.209}, "sites": [["Ag", "2a", 0, 0, 0], ["In", "2c", 0.5, 0.5, 0], ["F", "2d", 0.5, 0, 0.5], ["F", "4h", 0, 0.307, 0.5], ["F", "4i", 0, 0, 0.2462]], "relaxed_in": "r²SCAN", "starting_structure": "a calculated one from the Alexandria database"}, "ground_state": {"method": "r²SCAN", "program": "our DFT code", "energy_above_hull_meV_per_atom": 74, "magnetic_order": "antiferromagnetic"}, "notes_on_the_results": {"notes": ["The basins leave out 3% of the cell, where the density is under 0.001 electrons per bohr³.", "The remaining notes are on the crystal's structure and ground state.", "Without a U, the gap in r²SCAN of a compound with moments on an open d shell can be several times too narrow."]}, "run_times": {"this_property": ["Our DFT code, r²SCAN single point with Bader charges (14 atoms, 180 k-points, spin-polarised): 19 s on 16 vCPUs (AMD EPYC)."]}}